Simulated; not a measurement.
{"formula": "Cs3B6H12Se4Br", "space_group": "P6_3mc", "property": "effective masses", "method": {"name": "r²SCAN without spin–orbit coupling or phonons, as the bare bands' conductivity masses, averaged over each edge's carriers at 300 K", "program": "The DFT code and BoltzTraP2 26.3.1", "known_error": "We have no test on bands as narrow as its holes', whose masses depend strongly on the functional, and whose real carriers often hop as small polarons, while in our tests the electrons' masses of 12 semiconductors were 8% off HSE06's."}, "notes": ["A carrier's mass is the harmonic mean over directions.", "The distance to the next band is the least at one k-point, among the states within 0.1 eV of the edge.", "A density-of-states mass gives the effective density of states at 300 K, and can lie under the conductivity mass where a band isn't parabolic.", "Spin–orbit coupling splits a degenerate valence top, and can make the holes' density-of-states mass lighter.", "Coordinates of k are in the reciprocal axes of the conventional cell.", "The remaining notes are on the crystal's structure and ground state.", "The gap in r²SCAN is typically 20 to 30% too narrow, by our tests."], "values": {"electron_mass_mₑ": 2.1, "electron_masses_by_direction_mₑ": {"in the ab plane": 2.0, "along c": 2.4}, "electron_density_of_states_mass_mₑ": 6.5, "effective_density_of_conduction_states_at_300_K_per_cm3": 4.2e+20, "conduction_bottom_at": "near k = (0.19, 0.01, 0.35)", "distance_to_the_next_conduction_band_eV": 0.0, "hole_mass_mₑ": 22, "hole_masses_by_direction_mₑ": {"in the ab plane": 30, "along c": 15}, "hole_density_of_states_mass_mₑ": 18, "effective_density_of_valence_states_at_300_K_per_cm3": 1.9e+21, "valence_top_at": "Γ", "distance_to_the_next_valence_band_eV": 0.0}, "structure": {"cell": {"a": 10.721, "c": 8.887}, "sites": [["Cs", "6c", 0.1558, 0.8442, 0], ["B", "6c", 0.2308, 0.7692, 0.3657], ["B", "6c", 0.4363, 0.5637, 0.6689], ["H", "6c", 0.4338, 0.5662, 0.8046], ["H", "6c", 0.4963, 0.5037, 0.6174], ["H", "12d", 0.1076, 0.4044, 0.3236], ["Se", "2b", "1/3", "2/3", 0.2765], ["Se", "6c", 0.2258, 0.7742, 0.5969], ["Br", "2a", 0, 0, 0.254]], "relaxed_in": "r²SCAN", "starting_structure": "a calculated one from the Materials Project"}, "ground_state": {"method": "r²SCAN", "program": "dft", "energy_above_hull_meV_per_atom": 0, "magnetic_order": "none"}, "notes_on_the_results": {"notes": ["Two bands meet at the valence top."]}, "run_times": {"this_property": ["r²SCAN single point with band energies, 7 runs (52 atoms, 3×3×3 k-mesh): from 16 s (bands at 1 k-point) to 4.3 min (bands at 320 k-points) on 16 vCPUs (AMD EPYC), summing to 15 min.", "BoltzTraP2, band interpolation and Boltzmann transport (52 atoms, 13 bands, 327 irreducible k-points): 8 s on 4 vCPUs (AMD EPYC).", "Together these used 3.9 vCPU-hours."]}}